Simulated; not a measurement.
{"material": "amorphous SiO₂/largely crystalline HfO₂ with an oxide layer of 75% C and 25% Ag", "family": "dipole layers between amorphous silica and largely crystalline hafnia", "design": {"dopant": "C", "codopant": "Ag", "share": 25}, "added_cations_1e14_per_cm2": {"Ag": 1.81, "C": 5.44}, "method": "Learned potentials made this structure. NEP89 quenched the two films, and PET-MAD relaxed them, and then, with every mass set to 25 u, melted the middle of the stack at 5000 K, held it at 3200 K for 4.5 ps, cooled it to 1400 K in 9 ps and then to 100 K, and relaxed it. r²SCAN at 500 eV (PAW, Γ point, dipole correction) then relaxed it for up to 12 steps, towards 0.12 eV/Å. Atoms tagged 0 stayed where the potentials put them, and those tagged 2 moved as one body. The undoped stacks' and crystalline oxides' values were calculated beforehand in the DFT code, with the same PAW files. A threshold shift is the vacuum step of a blank, which is the same stack with a layer of HfO₂, less this stack's. In trials with C alone, no chain of bonds joined the silica to the hafnia in 12 of 16 cells. The shift of such a cell is that of two separate faces with the oxide between them, and not of a bonded gate stack. About half of the carbon was free CO₂.", "check_against_measurements": "This method missed its check: for six elements, differences between mean shifts were 0.32 V off, where 0.25 was allowed and predicting no change gives 0.44. That supports a large change's direction, and not its size. The other quantities are unchecked. No measured shift was compared for Ag. No measured shift was compared for C.", "limits": "There is no silicon channel, gate metal or fixed charge, and the layer was put at the interface by hand. The potentials have no explicit long-range electrostatics. PET-MAD's energies favour large dipoles more than r²SCAN's do, so it probably exaggerates differences between layers. The slab's free faces can set its gap. The melt's height is fixed by an assumed volume for each oxide, which the added thickness mostly repeats.", "note": "This is one small glass. Its step scatters from glass to glass by 0.6 to 1.2 V, depending on the layer, so only the mean of many is a prediction. A state's shares are as the DFT code divides it among the atoms, and another division would give other shares.", "zero_of_the_shifts": "The blank only adds HfO₂ to HfO₂, which should shift nothing, yet its vacuum step lies 0.26 ± 0.05 V from that of the stack with no layer, for an unknown cause. So the zero of these shifts is unsure by about that much, and those from the blank were mostly more negative than the measured ones.", "threshold_shift_of_all_cells_V": {"mean": -0.97, "standard_error": 0.121, "cells": 117, "mean_from_the_stack_with_no_layer": -0.696}, "r2SCAN": {"vacuum_step_hafnia_less_silica_eV": -0.974, "slab_gap_eV": 3.14, "highest_filled_state_shares": {"O": 0.34, "Si": 0.0, "Hf": 0.02, "C": 0.01, "Ag": 0.62}, "lowest_empty_state_shares": {"O": 0.45, "Si": 0.04, "Hf": 0.04, "C": 0.05, "Ag": 0.42}, "threshold_shift_V": -0.706, "largest_force_left_eV_per_angstrom": 0.742, "dopants": {"Ag": {"effective_coordination_number": 3.81, "oxygen_bond_angstrom": 2.444, "share_of_its_oxygens_on_Si": 0.11, "share_of_its_oxygens_on_Hf": 0.44}, "C": {"effective_coordination_number": 2.42, "oxygen_bond_angstrom": 1.221, "share_of_its_oxygens_on_Si": 0.07, "share_of_its_oxygens_on_Hf": 0.33}}, "Si_O_Si_bridges": 47, "oxygens_on_one_Si": 2, "O_O_bonds": 0}, "structure_from_the_learned_potentials": {"cell_angstrom": [10.5, 10.5, 30.0], "elements": "O O Si O O Si O Si Si O O O Si O O O O O O O O O O Si O O O O O Si Si O Si Si O O O O Si O O O O Si Si O Si Si Si O O Si Si O Si O O O Si O O O Si O Si O O Si O O O Si O O Hf O O O Hf O Hf O O O O O O Hf O O Hf O O O O O Hf O Hf O Hf O Hf O Hf Hf O Hf Hf Hf O Hf O O Hf O O Hf O Hf O Hf O O O O O O O O Hf Hf O Hf O O O O Hf O Hf O O O C O O O O C O C O O C O Ag Ag O O C O C O O", "tags": "101110010000011110111100011001100101111000100010100000101101001000011010121221211211122112111121122211222212222121212122112212211112111222211212111111111111111111111", "positions_angstrom": [[6.998, 7.554, 11.554], [4.267, 9.809, 8.865], [3.601, 1.772, 11.804], [2.853, 2.959, 12.679], [4.291, 0.113, 16.868], [1.011, 0.326, 6.818], [6.202, 9.382, 6.945], [9.957, 0.073, 11.484], [4.406, 6.244, 7.287], [1.91, 1.123, 5.716], [3.037, 5.492, 7.677], [6.726, 3.792, 5.257], [10.164, 8.204, 6.705], [1.042, 6.262, 10.019], [2.181, 5.725, 18.763], [3.224, 0.391, 12.636], [10.169, 3.743, 10.636], [7.624, 4.59, 7.675], [2.376, 9.366, 10.63], [7.57, 6.818, 14.026], [5.132, 2.447, 11.785], [3.176, 1.315, 10.26], [8.337, 10.475, 7.935], [10.288, 6.881, 9.247], [7.386, 8.302, 8.984], [1.914, 3.905, 9.43], [8.83, 9.487, 11.04], [5.408, 3.419, 7.539], [9.9, 5.67, 8.241], [2.252, 9.613, 12.241], [6.508, 6.597, 12.768], [10.489, 1.35, 7.523], [3.357, 1.663, 6.243], [2.934, 4.615, 12.582], [8.288, 2.269, 6.604], [1.477, 4.922, 12.01], [3.15, 5.696, 13.806], [1.656, 3.926, 17.501], [8.041, 8.158, 10.488], [9.252, 4.658, 5.753], [2.946, 2.609, 7.524], [0.332, 9.541, 6.092], [2.658, 8.342, 13.216], [2.288, 4.052, 7.853], [7.985, 3.82, 6.285], [8.599, 2.178, 9.239], [9.651, 2.224, 10.492], [4.647, 9.438, 7.324], [2.849, 10.393, 9.431], [0.233, 6.815, 6.07], [1.908, 10.267, 8.042], [6.268, 4.406, 8.528], [8.918, 1.454, 7.842], [4.84, 5.424, 5.921], [5.528, 4.027, 11.451], [10.433, 8.205, 8.319], [0.194, 0.926, 10.252], [6.335, 3.933, 10.051], [7.622, 9.087, 7.599], [9.172, 7.022, 10.38], [4.16, 0.255, 6.471], [5.475, 5.844, 8.495], [0.997, 4.699, 10.495], [4.175, 7.852, 7.077], [10.364, 5.351, 6.709], [8.543, 8.26, 6.546], [1.026, 4.237, 6.852], [3.711, 7.261, 13.991], [5.104, 7.253, 13.187], [4.233, 2.712, 5.327], [9.13, 1.477, 11.894], [5.255, 3.833, 5.942], [9.753, 8.642, 18.311], [6.631, 0.677, 24.682], [4.452, 2.327, 20.315], [6.634, 4.176, 24.692], [1.38, 0.675, 24.683], [9.174, 2.73, 19.414], [2.676, 9.417, 24.314], [7.588, 7.79, 20.202], [8.015, 7.642, 18.177], [9.402, 2.425, 22.923], [5.472, 0.669, 21.128], [9.122, 9.995, 14.845], [2.515, 7.416, 20.618], [9.073, 7.677, 24.735], [6.68, 5.923, 22.731], [1.216, 2.309, 20.459], [6.258, 2.658, 19.484], [6.676, 9.427, 22.725], [7.716, 2.232, 20.626], [1.019, 9.369, 19.99], [6.296, 8.704, 18.144], [2.809, 0.999, 20.857], [6.68, 2.433, 22.729], [4.974, 5.945, 19.222], [9.455, 4.79, 19.755], [1.428, 5.921, 22.731], [2.678, 2.421, 24.317], [6.632, 7.678, 24.684], [0.953, 7.484, 19.157], [7.923, 0.188, 19.985], [7.928, 9.423, 24.309], [4.148, 9.419, 22.923], [0.014, 0.675, 23.209], [7.929, 2.423, 24.313], [1.223, 0.482, 15.518], [7.928, 5.924, 24.316], [2.677, 5.918, 24.318], [0.013, 7.674, 23.21], [3.822, 7.671, 24.741], [9.965, 0.073, 19.321], [3.826, 4.169, 24.743], [0.273, 4.029, 21.075], [5.262, 7.671, 23.213], [5.316, 7.634, 21.187], [4.151, 5.921, 22.93], [6.238, 9.338, 20.3], [1.38, 7.67, 24.686], [0.017, 4.174, 23.213], [2.848, 3.625, 20.256], [6.579, 5.954, 20.517], [9.073, 0.671, 24.734], [9.4, 9.425, 22.918], [5.427, 2.023, 16.73], [3.821, 0.666, 24.736], [1.431, 2.431, 22.73], [8.034, 7.258, 16.138], [7.894, 4.393, 20.959], [10.374, 0.869, 21.144], [4.234, 8.734, 17.457], [5.267, 4.173, 23.217], [5.094, 4.332, 21.161], [2.787, 9.472, 20.891], [2.342, 8.271, 17.747], [4.153, 2.423, 22.93], [1.426, 9.422, 22.727], [9.076, 4.172, 24.737], [5.262, 0.671, 23.211], [6.338, 0.225, 13.577], [3.487, 5.591, 20.439], [1.384, 4.174, 24.691], [7.798, 5.723, 18.726], [9.401, 5.924, 22.927], [8.993, 10.479, 15.884], [7.224, 2.262, 14.242], [4.254, 9.373, 19.484], [10.149, 6.621, 20.351], [6.446, 4.997, 12.409], [1.971, 1.382, 15.518], [6.493, 5.699, 15.658], [4.627, 1.328, 17.347], [3.922, 7.788, 15.515], [0.152, 5.556, 17.986], [6.773, 1.252, 13.899], [4.109, 4.837, 11.458], [1.528, 8.591, 15.682], [6.105, 4.12, 17.448], [0.635, 9.96, 12.452], [4.024, 1.663, 18.44], [1.359, 4.965, 18.016], [0.807, 1.336, 18.76], [7.322, 6.541, 15.325], [8.854, 0.451, 16.939], [2.705, 2.262, 15.496]]}, "structure_after_r2SCAN": {"cell_angstrom": [10.5, 10.5, 30.0], "elements": "O O Si O O Si O Si Si O O O Si O O O O O O O O O O Si O O O O O Si Si O Si Si O O O O Si O O O O Si Si O Si Si Si O O Si Si O Si O O O Si O O O Si O Si O O Si O O O Si O O Hf O O O Hf O Hf O O O O O O Hf O O Hf O O O O O Hf O Hf O Hf O Hf O Hf Hf O Hf Hf Hf O Hf O O Hf O O Hf O Hf O Hf O O O O O O O O Hf Hf O Hf O O O O Hf O Hf O O O C O O O O C O C O O C O Ag Ag O O C O C O O", "tags": "101110010000011110111100011001100101111000100010100000101101001000011010121221211211122112111121122211222212222121212122112212211112111222211212111111111111111111111", "positions_angstrom": [[6.902, 7.475, 11.423], [4.267, 9.809, 8.865], [3.561, 1.625, 11.787], [2.764, 2.785, 12.623], [3.725, -0.193, 16.386], [1.011, 0.326, 6.818], [6.202, 9.382, 6.945], [9.89, 0.044, 11.491], [4.406, 6.244, 7.287], [1.91, 1.123, 5.716], [3.037, 5.492, 7.677], [6.726, 3.792, 5.257], [10.164, 8.204, 6.705], [1.028, 6.24, 10.025], [1.247, 5.433, 18.228], [3.189, 0.224, 12.578], [10.105, 3.723, 10.598], [7.624, 4.59, 7.675], [2.289, 9.29, 10.548], [7.318, 6.742, 13.871], [5.086, 2.304, 11.771], [3.123, 1.248, 10.24], [8.337, 10.475, 7.935], [10.288, 6.881, 9.247], [7.386, 8.302, 8.984], [1.867, 3.88, 9.405], [8.744, 9.472, 11.077], [5.408, 3.419, 7.539], [9.9, 5.67, 8.241], [2.17, 9.495, 12.163], [6.322, 6.511, 12.584], [10.489, 1.35, 7.523], [3.357, 1.663, 6.243], [2.849, 4.425, 12.501], [8.288, 2.269, 6.604], [1.392, 4.793, 11.983], [3.083, 5.488, 13.707], [0.739, 3.392, 17.418], [8.009, 8.134, 10.481], [9.252, 4.658, 5.753], [2.946, 2.609, 7.524], [0.332, 9.541, 6.092], [2.469, 8.161, 13.054], [2.288, 4.052, 7.853], [7.985, 3.82, 6.285], [8.599, 2.178, 9.239], [9.62, 2.195, 10.503], [4.647, 9.438, 7.324], [2.827, 10.344, 9.414], [0.233, 6.815, 6.07], [1.908, 10.267, 8.042], [6.268, 4.406, 8.528], [8.918, 1.454, 7.842], [4.84, 5.424, 5.921], [5.435, 3.878, 11.375], [10.433, 8.205, 8.319], [0.136, 0.879, 10.256], [6.279, 3.806, 9.998], [7.622, 9.087, 7.599], [9.18, 7.039, 10.38], [4.16, 0.255, 6.471], [5.475, 5.844, 8.495], [0.938, 4.663, 10.461], [4.175, 7.852, 7.077], [10.364, 5.351, 6.709], [8.543, 8.26, 6.546], [1.026, 4.237, 6.852], [3.541, 7.076, 13.783], [4.875, 7.148, 12.875], [4.233, 2.712, 5.327], [9.097, 1.462, 11.907], [5.255, 3.833, 5.942], [9.042, 8.564, 17.686], [5.748, 0.398, 24.115], [3.597, 2.058, 19.711], [5.751, 3.898, 24.125], [0.497, 0.396, 24.116], [8.254, 2.285, 18.81], [1.792, 9.139, 23.747], [6.758, 7.425, 19.954], [7.488, 7.288, 18.053], [8.518, 2.146, 22.356], [4.714, 0.471, 20.572], [8.864, 9.535, 14.675], [1.595, 7.164, 20.006], [8.189, 7.398, 24.168], [5.796, 5.645, 22.164], [0.408, 2.081, 19.893], [5.4, 2.398, 18.918], [5.793, 9.148, 22.158], [6.766, 1.864, 20.116], [0.188, 9.124, 19.421], [5.638, 8.372, 17.854], [1.995, 0.732, 20.295], [5.797, 2.154, 22.162], [4.066, 5.689, 18.63], [8.505, 4.306, 19.041], [0.545, 5.642, 22.164], [1.795, 2.142, 23.749], [5.749, 7.399, 24.117], [0.202, 7.333, 18.42], [7.1, -0.154, 19.524], [7.044, 9.145, 23.742], [3.265, 9.141, 22.356], [-0.869, 0.396, 22.642], [7.045, 2.144, 23.746], [0.499, 0.913, 15.198], [7.045, 5.645, 23.749], [1.793, 5.64, 23.751], [-0.87, 7.395, 22.643], [2.938, 7.392, 24.174], [9.125, -0.103, 18.767], [2.943, 3.89, 24.176], [-0.638, 3.79, 20.433], [4.379, 7.392, 22.646], [4.373, 7.267, 20.63], [3.267, 5.642, 22.363], [5.445, 9.025, 19.868], [0.496, 7.392, 24.119], [-0.866, 3.895, 22.646], [2.029, 3.381, 19.797], [5.692, 5.582, 19.983], [8.189, 0.392, 24.167], [8.516, 9.146, 22.35], [4.676, 1.81, 16.194], [2.937, 0.387, 24.169], [0.547, 2.152, 22.162], [7.516, 6.933, 16.035], [7.07, 4.017, 20.407], [9.567, 0.626, 20.597], [3.676, 8.449, 17.102], [4.384, 3.894, 22.65], [4.263, 4.077, 20.595], [1.907, 9.216, 20.366], [1.666, 8.033, 17.138], [3.27, 2.145, 22.362], [0.543, 9.143, 22.16], [8.193, 3.893, 24.169], [4.379, 0.392, 22.644], [6.23, 0.435, 13.936], [2.619, 5.368, 19.877], [0.5, 3.895, 24.124], [6.846, 5.356, 18.244], [8.517, 5.645, 22.36], [8.489, 10.158, 15.58], [6.819, 2.628, 14.408], [3.469, 9.133, 19.066], [9.071, 6.402, 19.237], [6.319, 4.909, 12.272], [1.282, 1.78, 15.243], [5.978, 5.503, 15.188], [3.916, 1.06, 16.807], [3.737, 7.554, 15.287], [-0.678, 5.137, 17.198], [6.504, 1.536, 14.182], [3.984, 4.622, 11.332], [0.974, 8.954, 15.263], [5.246, 3.962, 16.874], [0.571, 9.899, 12.43], [3.207, 1.399, 17.842], [0.439, 4.573, 17.557], [0.044, 1.061, 18.23], [6.89, 6.335, 15.099], [8.12, 0.326, 16.47], [2.073, 2.612, 15.238]]}, "run_times": ["melt and quench of 2 cells with the learned potential PET-MAD, 64 runs (165 atoms): 2,186 to 5,695 s each on 4 vCPUs (AMD EPYC, Intel Xeon).", "r²SCAN relaxation, 126 runs (165 atoms): 220 to 1,682 s each on 16 vCPUs (AMD EPYC, Intel Xeon).", "HSE06 single point, 4 runs (165 atoms): 579 to 944 s each on 16 vCPUs (AMD EPYC, Intel Xeon)."]}